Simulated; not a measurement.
{"formula": "TbDyCu2O4", "space_group": "P-3m1", "property": "band gap", "method": {"name": "HSE06, without phonons or spin–orbit coupling", "program": "our DFT code", "known_error": "In our tests on 80 compounds of Cu or Ag, HSE06 missed the measured gap by 0.35 eV on average, and was usually too narrow."}, "notes": ["Real 4f levels can lie within the gap, and absorb light below it.", "The remaining notes are on the crystal's structure and ground state.", "Tb and Dy are calculated as trivalent, with their 4f electrons held in the core, so those moments and levels are left out. Their PAW files are pslibrary's, regenerated with an added f projector that was set by agreement with VASP."], "structure": {"cell": {"a": 3.545, "c": 11.33}, "sites": [["Tb", "1a", 0, 0, 0], ["Dy", "1b", 0, 0, 0.5], ["Cu", "2d", "1/3", "2/3", 0.2508], ["O", "2d", "1/3", "2/3", 0.0913], ["O", "2d", "1/3", "2/3", 0.4102]], "relaxed_in": "r²SCAN", "starting_structure": "a calculated one from the Open Quantum Materials Database"}, "values": {"band_gap_eV": 3.92, "gap_type": "indirect", "valence_top_at": "H", "conduction_bottom_at": "M", "least_direct_gap_eV": 4.02, "least_direct_gap_at": "M"}, "ground_state": {"method": "r²SCAN", "program": "our DFT code", "energy_above_hull_meV_per_atom": 24, "band_gap_eV": 2.95, "magnetic_order_without_4f_moments": "none"}, "notes_on_the_results": {"notes": ["The remaining notes are on the crystal's structure and ground state.", "r²SCAN binds monovalent Cu in oxides too weakly against divalent Cu and the metal, by about 0.1 eV for each Cu atom in our test against measurement. So it makes Cu₂O unstable against CuO and Cu, though the real one is stable. Tb's filled 4f level can really lie above the anions' bands, and narrow the gap greatly. Tb₂O₃'s measured optical gap is 3.8 eV (quoted by Gillen et al., arXiv:1208.0503), while in our test HSE06 gave 5.1 with Tb's 4f shell frozen."]}, "run_times": {"this_property": ["Our DFT code, HSE06 single point with band energies (8 atoms, 98 k-points, bands at 4 k-points): 58 s on 16 vCPUs (Intel Xeon)."]}}